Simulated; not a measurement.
{"formula": "LuNb3(PO4)6", "space_group": "R3", "property": "refractive index and optical absorption", "method": {"name": "r²SCAN by independent particles, moved to HSE06's gap, without excitons, local fields, phonons or spin–orbit coupling", "program": "dft", "known_error": "In our tests on 54 crystals with direct gaps over 1.2 eV, it missed the refractive index measured below the gap by 3% on average, while Abbe numbers were about a quarter too high, and absorption near the edge was often only half the measured."}, "notes": ["r²SCAN puts lutetium's filled 4f level too high, so it may form the valence top here or mix into it, where a real crystal's doesn't.", "The onsets share the error of HSE06's gap. In our tests on 35 oxides of early transition metals to which it gave over 4 eV, HSE06's gap was always wider than the measured one, mostly an edge of absorption, by 1.0 eV on average.", "Coordinates of k are in the reciprocal axes of the conventional cell.", "The remaining notes are on the crystal's structure and ground state.", "In a wide-gap oxide of Ti, V, Nb, Ta, Mo or W, the gap in r²SCAN is typically 0 to 15% below the measured edge of absorption, by our tests."], "structure": {"cell": {"a": 8.76, "c": 22.382}, "sites": [["Lu", "3a", 0, 0, 0.0002], ["Nb", "3a", 0, 0, 0.221], ["Nb", "3a", 0, 0, 0.5028], ["Nb", "3a", 0, 0, 0.7208], ["P", "9b", 0.0488, 0.3818, 0.7789], ["P", "9b", 0.066, 0.6825, 0.2789], ["O", "9b", 0.0079, 0.1945, 0.4577], ["O", "9b", 0.0277, 0.8361, 0.2719], ["O", "9b", 0.0536, 0.2203, 0.0593], ["O", "9b", 0.0516, 0.2073, 0.7688], ["O", "9b", 0.1573, 0.7242, 0.617], ["O", "9b", 0.1594, 0.4705, 0.8355], ["O", "9b", 0.1678, 0.6884, 0.2225], ["O", "9b", 0.1873, 0.724, 0.3339]], "relaxed_in": "r²SCAN", "starting_structure": "a guess, made by putting other elements into another crystal's structure, and relaxing or resizing it with learned potentials"}, "values": {"refractive_index_at_long_wavelengths": 1.77, "electronic_permittivity": 3.12, "refractive_index_at_589_nm": 1.81, "refractive_index_at_589_nm_by_polarisation": {"across c": 1.81, "along c": 1.8}, "birefringence_at_long_wavelengths": 0.013, "birefringence_at_589_nm": 0.015, "abbe_number": 25, "onset_of_direct_absorption_at_1_per_μm_eV": 4.62, "onset_above_band_gap_eV": 0.03, "onset_of_direct_absorption_at_10_per_μm_eV": 4.72, "direct_absorption_at_589_nm_per_μm": 0, "efficiency_of_an_ideal_solar_cell_0.5_μm_thick_by_direct_absorption_percent": 0.0}, "ground_state": {"method": "r²SCAN", "program": "dft", "energy_above_hull_meV_per_atom": 0, "magnetic_order": "none"}, "notes_on_the_results": {"notes": ["Every transition is moved up by 1.16 eV, which makes the least direct gap 4.60 eV, as in HSE06. That is also its band gap, to within 0.02 eV.", "The transition across r²SCAN's least direct gap, at the zone-boundary point k = (0, 0, 1.5), is weak: its Kane energy 2|p|²/m is 0.09 eV, as a mean over polarisations (0.00 across c and 0.28 along c). The first transition at that point whose mean Kane energy is 1 eV or more lies 1.86 eV higher.", "The polarisations' onsets lie close together: their spread, from where one reaches 1 per μm to where all do, is 0.04 eV.", "Up to 12 eV, the mean ε₂, smoothed by 0.1 eV, has peaks of 4.3 at 5.6 eV and 2.6 at 10.0 eV."]}, "run_times": {"this_property": ["HSE06 single point with band energies (34 atoms, 16 k-points, bands at 5 k-points): 1.9 min on 16 vCPUs (Intel Xeon).", "r²SCAN single point with independent-particle optics (34 atoms, 50 k-points, 244 bands, k·p interpolation between the k-points): 28 s on 16 vCPUs (AMD EPYC).", "r²SCAN single point with independent-particle optics (34 atoms, 50 k-points, 1 k-point for the optics, 74 empty bands): 38 s on 16 vCPUs (Intel Xeon).", "Together these used 47 vCPU-minutes."]}}